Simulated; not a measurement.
{"formula": "GaAs", "crystal": "GaAs", "space_group": "F-43m", "property": "how much a point defect lowers the lattice thermal conductivity", "of": {"defect": "Li between the atoms", "charge": 1, "unpaired_electrons": 0, "masses_amu": {"Li": 6.9}, "1e20_per_cm3_as_percent_of_the_atoms": 0.23}, "series": ["Defects between the atoms in GaAs, at a charge of +1, as scatterers of heat", "Li between the atoms in GaAs, at each charge, as a scatterer of heat", "Li between the atoms in different crystals, at a charge of +1, as a scatterer of heat"], "method": {"programs": "VASP 6.6.1 for the forces, phono3py 4.13 for three-phonon scattering and the Boltzmann equation, FourPhonon 1.3 for four-phonon scattering, and our own scripts for the sum over the three lowest branches, isotope scattering (by Tamura's formula), relaxations, force constants and T-matrix", "steps": ["The defect's spin and starting structure were taken from a separate search of ours in VASP, among several structures. By that search's energies in r²SCAN, set against HSE06's band edges, this is its stable charge for Fermi levels from 0 to 1.35 eV above the valence-band top, in a gap of 1.36 eV.", "It was relaxed in r²SCAN in supercells of 64 and 216 sites, and from r²SCAN's structure in HSE06 and in PBEsol in 64, each at that method's own lattice constants, in a uniform background charge. Since one k-point can distort a defect in the small supercell, r²SCAN relaxed it there with 4 symmetric ones, and the force that one alone then leaves was taken out of the other two methods' relaxations. Its distances and stretching constants are given for the large supercell in r²SCAN, and for the small one in the other two.", "In each of those, force constants were calculated for the guest and its first neighbours, and for any far-moved or spin-bearing atoms and their neighbours, by moves of ±0.02 Å, with symmetry used for equivalent atoms. HSE06 and PBEsol take the change from the small supercell to the large one from r²SCAN. Further out, to about 11 Å, the change in the force constants comes from the defect's strain and the pure crystal's third-order constants.", "Each phonon's rate of scattering is the T-matrix's, which holds to all orders for one defect in an endless crystal (after Mingo and others, 2010). It's averaged over the defect's orientations, multiplied by the concentration, and added to the phonon's other rates. A rate that is given for a frequency is a weighted mean over the phonons within about 12% of it, each scaled to it as the fourth power (or within about 20% and as the square, for the pure crystal's). So near a sharp resonance it can be far from the rate at that very frequency. Mass and bonds interfere, so their separate parts don't add up to the whole. A resonance here is a frequency at which one scattering channel's phase shift rises through an odd multiple of π/2, where that channel scatters as strongly as it can. It may be sharp or very broad, and is counted only if the shift goes on by at least 0.1π before it falls back. The shifts are found with the crystal's spectrum smoothed over about 0.2% of its highest frequency, so a resonance that needs a sharper feature of that spectrum, such as a flat band's edge, isn't counted. In 200 tests on coarser grids of frequencies and wavevectors, 96% gave the same result within 3%. In the others the lowest resonance moved by up to 60%, or was found on only one grid.", "The pure crystal was relaxed in each method, at 0 K and with no thermal expansion. HSE06's was relaxed in r²SCAN with the hybrid's change in the forces and stress added, as found in a supercell of 64 atoms.", "Its harmonic force constants come from moving each atom by ±0.02 Å, in r²SCAN in a supercell of 216 atoms. HSE06's and PBEsol's are those, plus the method's own difference from r²SCAN in 64 atoms. Each supercell has one k-point, away from Γ, and a cutoff of 420 eV. The host's Ga has its d shell in the PAW core. The dipoles' long-range part has VASP's Born charges in PBEsol, and the electronic permittivity in r²SCAN from our DFT code. It's multiplied by 1.01 in HSE06 and 0.88 in PBEsol, as fitted to their distant force constants.", "Its third- and fourth-order constants were fitted to the forces in small, randomly shaken supercells, in r²SCAN and in PBEsol. HSE06 has no fit of its own. It takes r²SCAN's, with the third order multiplied by 1.03, the ratio of the two methods' cubic forces in one shaken supercell.", "The conductivity is the lattice's alone, with three-phonon, four-phonon and natural isotope scattering, and is a mean over directions unless one is named. Relaxation times were summed over a mesh of 29,791 wavevectors, except in the three lowest branches, which our own script summed over 6,000 distinct ones that crowd towards Γ. There the three- and four-phonon rates are interpolated, with the three-phonon ones near Γ calculated on meshes two and four times as fine. For longer waves than were calculated, both are taken to fall as the square of the frequency. What the full solution of the Boltzmann equation adds to the relaxation times' result was taken from a mesh of 9,261 wavevectors, and the tunnelling between branches was added."], "known_error": "This method missed our pass mark against measurements at 300 K. For 11 impurities that give few free carriers, r²SCAN's added thermal resistivity is typically off by a factor of 1.6, either way, where the mark was 1.5. The worst three are off by 2.5 to 3, and the conductivity itself typically by 22%. Of 21 pairs of their samples that differ clearly, 15 are in the right order. A twelfth impurity gave no result. No interstitial is in that check. It's much worse for dopants that give free carriers. For five in Si, 3C-SiC and GaN, the measured added resistivity is typically four times r²SCAN's, and can be far more, probably because the carriers' own scattering is left out. So these values aren't those of a crystal with that many free carriers. The change in the force constants is cut off beyond the nearest atoms, in every method alike. Against r²SCAN's own forces for a frozen sound wave, on ten dopants, that put the bonds' part of the scattering off by about 10% in the middle of the acoustic band, and by a typical factor of 1.5 (2.7 at worst) at the lowest frequencies tested, either way. Against published calculations of 12 defects, r²SCAN's added resistivity is within 40% for nine. For three shallow dopants it's about two to four times smaller than theirs, which we haven't explained."}, "results": {"r²SCAN": {"mean_conductivity_at_300_K_without_free_carriers_W_per_m_K": {"pure": 43.2, "1e17 per cm³": 43.1, "1e18 per cm³": 43.0, "1e19 per cm³": 42.1, "1e20 per cm³": 36.3, "1e21 per cm³": 23.1}, "defects_per_cm3_that_lower_it_by": {"a tenth": 5.2e+19, "half": "over 1e21"}, "with_1e20_defects_per_cm3": {"fall_at_300_K_percent": 16, "added_thermal_resistivity_at_300_K_m_K_per_kW": 4.4, "conductivity_at_300_K_with_part_of_the_scattering_W_per_m_K": {"the change of the bonds alone, as if the guest had no mass": 36.4}, "other_conductivities_W_per_m_K": {"at 200 K": {"pure": 70.5, "with_defects": 55.5}, "at 400 K": {"pure": 30.7, "with_defects": 26.9}, "at 600 K": {"pure": 19.0, "with_defects": 17.5}, "with boundaries that limit free paths to 20 nm, at 300 K": {"pure": 7.19, "with_defects": 6.18}, "with boundaries that limit free paths to 100 nm, at 300 K": {"pure": 16.6, "with_defects": 13.4}, "with boundaries that limit free paths to 1000 nm, at 300 K": {"pure": 31.2, "with_defects": 25.3}}, "below_which_half_of_the_heat_is_carried_by_relaxation_times_at_300_K": {"frequency_THz": {"pure": 1.8}, "free_path_nm": {"pure": 190}}, "mean_scattering_rates_of_phonons_at_300_K_per_ns": {"0.5 THz": {"by_the_defects": 0.0023, "by_their_bonds_alone": 0.0022, "in_the_pure_crystal": 2.2}, "1 THz": {"by_the_defects": 0.057, "by_their_bonds_alone": 0.054, "in_the_pure_crystal": 4.8}, "1.5 THz": {"by_the_defects": 0.56, "by_their_bonds_alone": 0.54, "in_the_pure_crystal": 9.0}, "2 THz": {"by_the_defects": 7.0, "by_their_bonds_alone": 7.0, "in_the_pure_crystal": 30}, "3 THz": {"by_the_defects": 29, "by_their_bonds_alone": 29, "in_the_pure_crystal": 49}, "4 THz": {"by_the_defects": 5.0, "by_their_bonds_alone": 4.9, "in_the_pure_crystal": 85}}}, "lowest_resonance": {"frequency_THz": 3.5}, "the_guest's_neighbours": [{"to": "4 As", "distance_Å": 2.5, "stretching_constant_eV_per_Å2": 2.1}, {"to": "6 Ga", "distance_Å": 2.89, "stretching_constant_eV_per_Å2": 0.9}], "principal_stiffnesses_against_moving_that_atom_alone_eV_per_Å2": {"Li": [3.3, 3.3, 3.3]}}, "HSE06": {"mean_conductivity_at_300_K_without_free_carriers_W_per_m_K": {"pure": 46.9, "1e17 per cm³": 46.9, "1e18 per cm³": 46.8, "1e19 per cm³": 45.8, "1e20 per cm³": 39.5, "1e21 per cm³": 25.2}, "defects_per_cm3_that_lower_it_by": {"a tenth": 5.2e+19, "half": "over 1e21"}, "with_1e20_defects_per_cm3": {"fall_at_300_K_percent": 16, "added_thermal_resistivity_at_300_K_m_K_per_kW": 4.0, "conductivity_at_300_K_with_part_of_the_scattering_W_per_m_K": {"the change of the bonds alone, as if the guest had no mass": 39.6}, "other_conductivities_W_per_m_K": {"at 200 K": {"pure": 76.5, "with_defects": 60.4}, "at 400 K": {"pure": 33.4, "with_defects": 29.3}, "at 600 K": {"pure": 20.8, "with_defects": 19.1}, "with boundaries that limit free paths to 20 nm, at 300 K": {"pure": 7.42, "with_defects": 6.36}, "with boundaries that limit free paths to 100 nm, at 300 K": {"pure": 17.3, "with_defects": 14.0}, "with boundaries that limit free paths to 1000 nm, at 300 K": {"pure": 33.3, "with_defects": 27.0}}, "below_which_half_of_the_heat_is_carried_by_relaxation_times_at_300_K": {"frequency_THz": {"pure": 1.8}, "free_path_nm": {"pure": 220}}, "mean_scattering_rates_of_phonons_at_300_K_per_ns": {"0.5 THz": {"by_the_defects": 0.002, "by_their_bonds_alone": 0.0018, "in_the_pure_crystal": 1.9}, "1 THz": {"by_the_defects": 0.049, "by_their_bonds_alone": 0.046, "in_the_pure_crystal": 4.4}, "1.5 THz": {"by_the_defects": 0.48, "by_their_bonds_alone": 0.46, "in_the_pure_crystal": 7.9}, "2 THz": {"by_the_defects": 6.0, "by_their_bonds_alone": 6.0, "in_the_pure_crystal": 27}, "3 THz": {"by_the_defects": 29, "by_their_bonds_alone": 30, "in_the_pure_crystal": 50}, "4 THz": {"by_the_defects": 4.9, "by_their_bonds_alone": 4.8, "in_the_pure_crystal": 70}}}, "lowest_resonance": {"frequency_THz": 3.6}, "the_guest's_neighbours": [{"to": "4 As", "distance_Å": 2.5, "stretching_constant_eV_per_Å2": 2.1}, {"to": "6 Ga", "distance_Å": 2.88, "stretching_constant_eV_per_Å2": 0.9}], "principal_stiffnesses_against_moving_that_atom_alone_eV_per_Å2": {"Li": [3.3, 3.3, 3.3]}}, "PBEsol": {"mean_conductivity_at_300_K_without_free_carriers_W_per_m_K": {"pure": 36.9, "1e17 per cm³": 36.9, "1e18 per cm³": 36.9, "1e19 per cm³": 36.2, "1e20 per cm³": 31.8, "1e21 per cm³": 21.0}, "defects_per_cm3_that_lower_it_by": {"a tenth": 6.4e+19, "half": "over 1e21"}, "with_1e20_defects_per_cm3": {"fall_at_300_K_percent": 14, "added_thermal_resistivity_at_300_K_m_K_per_kW": 4.3, "conductivity_at_300_K_with_part_of_the_scattering_W_per_m_K": {"the change of the bonds alone, as if the guest had no mass": 32.0}, "other_conductivities_W_per_m_K": {"at 200 K": {"pure": 61.0, "with_defects": 49.4}, "at 400 K": {"pure": 26.2, "with_defects": 23.4}, "at 600 K": {"pure": 16.1, "with_defects": 15.0}, "with boundaries that limit free paths to 20 nm, at 300 K": {"pure": 6.14, "with_defects": 5.33}, "with boundaries that limit free paths to 100 nm, at 300 K": {"pure": 13.6, "with_defects": 11.3}, "with boundaries that limit free paths to 1000 nm, at 300 K": {"pure": 25.8, "with_defects": 21.5}}, "below_which_half_of_the_heat_is_carried_by_relaxation_times_at_300_K": {"frequency_THz": {"pure": 1.6}, "free_path_nm": {"pure": 250}}, "mean_scattering_rates_of_phonons_at_300_K_per_ns": {"0.5 THz": {"by_the_defects": 0.0034, "by_their_bonds_alone": 0.0032, "in_the_pure_crystal": 1.9}, "1 THz": {"by_the_defects": 0.09, "by_their_bonds_alone": 0.085, "in_the_pure_crystal": 5.0}, "1.5 THz": {"by_the_defects": 1.2, "by_their_bonds_alone": 1.2, "in_the_pure_crystal": 11}, "2 THz": {"by_the_defects": 13, "by_their_bonds_alone": 13, "in_the_pure_crystal": 44}, "3 THz": {"by_the_defects": 39, "by_their_bonds_alone": 40, "in_the_pure_crystal": 70}, "4 THz": {"by_the_defects": 8.3, "by_their_bonds_alone": 7.8, "in_the_pure_crystal": 130}}}, "lowest_resonance": {"frequency_THz": 3.2}, "the_guest's_neighbours": [{"to": "4 As", "distance_Å": 2.51, "stretching_constant_eV_per_Å2": 2.0}, {"to": "6 Ga", "distance_Å": 2.89, "stretching_constant_eV_per_Å2": 0.9}], "principal_stiffnesses_against_moving_that_atom_alone_eV_per_Å2": {"Li": [3.1, 3.1, 3.1]}}}, "agreement": "At 300 K, 1e20 of these defects per cm³ lower the mean conductivity by 16% in r²SCAN, 16% in HSE06 and 14% in PBEsol. So the methods agree closely on the added resistivity, whose largest value is 1.09 times the smallest. The lowest resonance is at 3.5 THz in r²SCAN, 3.6 THz in HSE06 and 3.2 THz in PBEsol.", "structure": {"host": {"cell_in_Å": {"r²SCAN": {"a": 5.672}, "HSE06": {"a": 5.667}, "PBEsol": {"a": 5.683}}, "sites_in_r²SCAN": [["Ga", "4a", 0.0, 0.0, 0.0], ["As", "4c", 0.25, 0.25, 0.25]], "starting_structure": "a measured one from the Crystallography Open Database"}, "the_guest's_place_in_r²SCAN_as_fractions_of_the_cell": [0.5, 0.0, 0.0], "nearby_atoms_in_r²SCAN_in_Å_from_the_guest_with_x_along_a_and_y_in_the_plane_of_a_and_b": [["Li", 0.0, 0.0, 0.0], ["As", -1.44, 1.45, 1.44], ["As", 1.45, -1.44, 1.44], ["As", -1.44, -1.44, -1.45], ["As", 1.45, 1.45, -1.45], ["Ga", -2.89, 0.0, 0.0], ["Ga", 0.0, 0.0, 2.89], ["Ga", 0.0, -2.89, 0.0], ["Ga", 0.0, 2.9, 0.0], ["Ga", 2.9, 0.0, 0.0], ["Ga", 0.0, 0.0, -2.9]]}, "notes": {"on all the methods": ["These values are for this defect alone, spread at random, with no clusters or precipitates. The higher concentrations may be far more than the crystal can dissolve.", "A charged defect comes with free carriers or with other defects that balance its charge, and their own scattering is left out, as is any heat that carriers conduct. For a shallow dopant, the free carriers can scatter more than the dopant does.", "The charge's pull on the ions is included only within the supercell. In 16 tests in r²SCAN, carrying it on to 11 Å by Coulomb's law typically raised the added resistivity by about 10% (from −4 to +21%), so it's probably a little low here, unless other charges screen that pull. The rates at the lowest frequencies typically rose by half, and at most nearly threefold, while some others fell. In 56 more tests it moved the lowest resonance by over 10% in about a tenth, and at most by a factor of two.", "Spin–orbit coupling is left out.", "In r²SCAN, the added resistivity at 1e20 per cm³ changes by 0.87% without the finest mesh of wavevectors, by relaxation times.", "The pure crystal's own force constants and scattering rates were calculated once beforehand, in 113 core-hours, which the runs below leave out.", "VASP prints its BRMIX warning once in a charged cell's first, rough run, since that starts from neutral atoms' density. That one is harmless."]}, "run_times": ["r²SCAN relaxation in VASP, 2 runs (65 to 217 atoms): 546 to 561 s each on 32 vCPUs (AMD EPYC).", "r²SCAN relaxation in VASP (65 atoms): 51 s on 16 vCPUs (AMD EPYC).", "r²SCAN force constants in VASP (65 atoms): 578 s on 16 vCPUs (Intel Xeon).", "the change in the force constants, and the supercell's stability, 4 runs: 1 to 3 s each on 4 vCPUs (AMD EPYC).", "r²SCAN force constants in VASP, 3 runs (217 atoms): 1,070 to 1,476 s each on 32 vCPUs (AMD EPYC, Intel Xeon).", "the T-matrix, and the Boltzmann equation in phono3py, 3 runs: 263 to 383 s each on 16 vCPUs (AMD EPYC, Intel Xeon).", "the scattering's phase shifts, for any resonances, 3 runs: 72 to 92 s each on 16 vCPUs (AMD EPYC, Intel Xeon).", "HSE06 relaxation in VASP (65 atoms): 326 s on 16 vCPUs (AMD EPYC).", "HSE06 force constants in VASP (65 atoms): 1,996 s on 16 vCPUs (AMD EPYC).", "PBEsol relaxation in VASP (65 atoms): 46 s on 16 vCPUs (AMD EPYC).", "PBEsol force constants in VASP (65 atoms): 201 s on 16 vCPUs (AMD EPYC)."]}